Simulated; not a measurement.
{"material": "amorphous Hf₆₀La₄₀ oxide", "nominal_atomic_percent": {"Hf": 21.43, "La": 14.29, "O": 64.29}, "how_its_cells_were_made": "The learned potential PET-MAD-S 1.6 cooled 6 melts of about 98 atoms (starting temperature 4300 to 4500 K) at 95 to 300 K/ps, with its pressure corrected to DFT's, to 45% of their starting temperature, and then to 300 K in a few ps. VASP, in r²SCAN+rVV10 without spin, then relaxed each glass's atoms and volume at 0 K. Springs kept the hot anions from pairing. So fast a quench leaves more disorder than a real glass has, and the composition may really crystallise or unmix.", "cell": "Number 5 of 6. One cell's values scatter about the glass's.", "atoms_in_the_cell": {"Hf": 21, "La": 14, "O": 63}, "structure": {"method": "A learned potential's quench, last relaxed in r²SCAN+rVV10 by our DFT code.", "cubic_cell_side_angstrom": 11.216, "positions_angstrom": {"Hf": [[0.36, 8.11, 5.23], [0.29, 11.02, 3.52], [10.13, 4.59, 10.75], [0.67, 6.08, 8.0], [3.04, 9.35, 2.79], [5.79, 10.78, 0.57], [2.3, 4.0, 6.11], [6.92, 3.97, 4.0], [4.14, 4.65, 2.36], [2.56, 0.55, 0.5], [9.78, 8.43, 8.89], [7.21, 1.14, 5.74], [5.89, 7.4, 3.19], [9.46, 5.79, 2.96], [1.09, 3.45, 2.34], [1.82, 0.73, 6.21], [5.65, 4.21, 7.15], [10.69, 10.51, 0.4], [7.69, 5.86, 8.81], [6.71, 4.7, 0.42], [9.94, 10.75, 6.56]], "La": [[2.34, 9.33, 8.74], [4.36, 7.35, 6.24], [1.07, 7.18, 0.34], [7.74, 10.03, 3.37], [4.83, 7.68, 10.87], [8.08, 1.85, 9.22], [6.58, 9.85, 8.38], [0.38, 1.68, 9.18], [3.07, 4.47, 10.19], [4.14, 1.48, 3.77], [8.26, 7.25, 5.8], [9.05, 2.0, 1.8], [10.16, 3.23, 5.58], [4.37, 1.24, 8.79]], "O": [[10.66, 4.2, 3.41], [4.02, 11.04, 1.9], [7.45, 3.97, 8.16], [2.55, 3.96, 3.9], [5.99, 5.76, 10.0], [0.58, 5.37, 10.05], [9.76, 6.18, 8.31], [7.96, 7.35, 3.2], [2.14, 4.74, 8.05], [6.23, 0.74, 10.2], [5.41, 6.18, 1.54], [10.35, 6.89, 4.42], [6.04, 0.29, 4.4], [4.0, 5.04, 6.27], [3.98, 8.0, 3.88], [8.41, 5.03, 4.9], [6.37, 0.93, 7.52], [5.86, 9.06, 2.03], [3.28, 2.16, 5.94], [7.87, 4.58, 2.24], [6.32, 8.18, 5.08], [0.51, 7.88, 9.08], [2.33, 5.01, 1.4], [1.1, 10.89, 10.42], [4.62, 8.59, 8.24], [2.61, 2.16, 1.79], [9.14, 10.33, 8.5], [2.28, 11.12, 4.35], [2.87, 6.91, 10.02], [3.88, 10.73, 10.55], [9.05, 1.45, 6.86], [3.16, 11.02, 7.39], [4.63, 3.48, 8.63], [6.45, 9.32, 10.61], [10.24, 8.52, 6.84], [8.38, 5.69, 10.72], [1.27, 8.8, 3.59], [11.11, 0.83, 5.29], [8.04, 10.44, 5.8], [10.4, 9.75, 4.74], [0.47, 5.07, 6.17], [0.12, 1.72, 2.88], [10.03, 3.33, 9.21], [10.13, 8.79, 10.92], [6.4, 6.1, 7.09], [8.21, 2.27, 4.17], [1.74, 7.57, 6.68], [10.44, 5.99, 1.26], [0.56, 10.92, 7.56], [5.47, 5.49, 3.96], [0.99, 2.49, 6.95], [7.91, 3.15, 0.0], [4.82, 3.95, 0.54], [9.8, 0.85, 10.86], [2.97, 8.32, 1.17], [2.47, 2.01, 10.19], [7.23, 0.34, 1.68], [5.42, 3.15, 2.87], [1.27, 10.62, 1.68], [6.13, 2.99, 5.64], [11.04, 3.28, 0.71], [7.87, 7.88, 8.39], [9.85, 10.76, 2.25]]}}, "density": {"method": "The volume that VASP's r²SCAN+rVV10 gave after the learned potential's quench.", "known_error": "It was 4% from the measured density (root mean square) in 45 oxide glasses and dense films.", "g_per_cm3": 7.89}, "thermal_conductivity": {"method": "Calculated by the harmonic theory of Allen and Feldman, in r²SCAN+rVV10 without spin, by our plane-wave PAW DFT code. That relaxed the cell's atoms again at its volume, to 0.003 eV/Å, and found its force constants by perturbation theory, at 500 eV and Γ. They were interpolated to 4×4×4 wavevectors, with the long-ranged forces of the Born charges. A mode's diffusivity sums its couplings to the others by the heat flux, and we gave that sum's delta function a Gaussian's standard deviation of 0.99 meV, which is four spacings of the lower half of the modes. The modes have Bose–Einstein statistics, and the structure is frozen at every temperature. Anharmonicity, the long free paths of sound waves, any electrons' heat and a film's interfaces are left out.", "known_error": "It usually reads low, and it failed its check on films. For about 55 bulk oxide glasses at room temperature, it gave a median 0.8 of the measured value, and 0.65 to 1.1 for eight in ten. About a quarter of those were measured as diffusivities, which we multiplied by our own heat capacities. For 19 oxide and nitride films the median was 0.8 too, but that range was 0.5 to 1.6, and it predicted the changes between one laboratory's films no better than assuming none. In–Zn and In–Ga–Zn oxides read 0.45 to 0.75, and no oxide of Hf or Zr could be checked. Other temperatures are nearly unchecked, and the cold values can be much lower still, as Si₃N₄'s was at 100 K.", "cautions": ["Some of these results are doubtful; see the notes after them."], "at_300_k_w_per_m_k": 0.75, "along_x_y_and_z_at_300_k_w_per_m_k": [0.767, 0.724, 0.759], "by_temperature_w_per_m_k": {"100 K": 0.408, "150 K": 0.541, "200 K": 0.637, "250 K": 0.704, "300 K": 0.75, "400 K": 0.806, "500 K": 0.837, "600 K": 0.855}, "notes_on_the_results": {"cautions": ["In this cell, some interpolated modes away from Γ are imaginary, and are left out."]}}, "dielectric_response": {"method": "Perturbation theory in r²SCAN+rVV10 by our DFT code, on a shifted 2×2×2 mesh, with the ions' part from the harmonic modes at Γ. One soft mode can dominate that part in a cell.", "known_error": "These weren't themselves checked against measurements. In 356 oxide cells both constants were a median 2% above those of a method in VASP, whose static constant erred by about 25% against measured oxides. That one was 1.6 to 1.8 times too high for five of nine films with much La or Zr, and only 0.4 to 0.6 of the four highest measured constants, those of Nb₂O₅, SrTa₂O₆, LaLuO₃ and a bismuth borate.", "electronic_dielectric_constant": 4.2, "static_dielectric_constant": 20.5, "mean_born_charges_e": {"Hf": 4.77, "La": 4.19, "O": -2.52}}, "notes_on_the_results": {"remarks": ["1 of the 6 melts showed Bragg peaks at first, and ended amorphous only when cooled again, faster."]}, "run_times": ["r²SCAN+rVV10 relaxation, perturbation theory with a field and Allen–Feldman sums in our DFT code (98 atoms): 833 s on 16 vCPUs (AMD EPYC)."]}